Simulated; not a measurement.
{"formula": "GdNi3", "space_group": "R-3m", "property": "surface energy and work function", "of": {"face": "(1 0 -1 1)", "termination": "half a plane of Gd, with Ni at 0.34 Å beneath it as cut"}, "method": {"name": "r²SCAN on a slab", "program": "dft", "known_error": "In our r²SCAN tests on four faces of Fe and Ni, work functions were 0.25 to 1.0 eV too low, and Fe's mean surface energy matched measurement; other magnets' are untested."}, "notes": ["The slab was started in the crystal's magnetic order, and no other was tried at the face.", "The surface stress is rough: in our test on one face of a metal, it went from 0.8 to 1.9 N/m with the mesh and the thickness.", "The moments are sizes, for each element's outermost atoms, however deep those lie. Each is within a sphere whose radius is about 0.4 of its atom's shortest bond, so a change in that bond at the face changes the value by that alone.", "The cut leaves half of one plane on each side, and a face that ends in a whole plane can have very different values.", "The slab is bare and stoichiometric. A learned potential (PET-OMat, with Tb for Gd) chose its cut and starting positions, from which r²SCAN relaxed it. A reconstruction may have been missed, and no other thickness was tried.", "The remaining notes are on the crystal's structure and ground state.", "r²SCAN can give a metal moments that are too large, or that the real one lacks, and can choose the wrong order."], "structure": {"cell": {"a": 4.949, "c": 24.212}, "sites": [["Gd", "3a", 0, 0, 0], ["Gd", "6c", 0, 0, 0.1384], ["Ni", "3b", 0, 0, 0.5], ["Ni", "6c", 0, 0, 0.3331], ["Ni", "18h", 0.1663, 0.8337, 0.2524]], "relaxed_in": "r²SCAN", "starting_structure": "a measured one from the Crystallography Open Database", "slab": {"atoms": 72, "thickness_A": 12.7, "surface_cell": {"a": 8.56, "b": 9.9, "gamma": 73.2}}}, "values": {"surface_energy_J_per_m2": 1.78, "work_function_eV": 3.06, "tensile_surface_stress_averaged_over_directions_N_per_m": 2.6, "outer_atoms_move_out_from_slab_middle_A": {"Gd": -0.34}, "moment_within_spheres_of_topmost_atoms_μB": {"Gd": 7.08, "Ni": 0.4}, "their_moment_within_spheres_in_the_crystal_μB": {"Gd": 7.13, "Ni": 0.35}}, "ground_state": {"method": "r²SCAN", "program": "dft", "energy_above_hull_meV_per_atom": 0, "magnetic_order": "ferrimagnetic"}, "notes_on_the_results": {"notes": ["The cut breaks 41.9 Gd–Ni (2.84 to 3.16 Å), 17.3 Ni–Ni (2.42 to 2.86 Å) and 7.4 Gd–Gd (3.17 to 3.35 Å) bonds per nm², for the two new faces together.", "Another cut of this face gives 1.78 J/m², as the mean of its two sides."]}, "run_times": {"this_property": ["The learned potential PET-OMat, first guess at the structure, which DFT may not use (12 atoms): 11 s on 4 vCPUs (AMD EPYC).", "The learned potential PET-OMat, screening and relaxations of candidate slabs, 3 runs (at most 96 atoms): from 66 s (1 face) to 4.3 min (12 faces) on 16 vCPUs, summing to 6.9 min.", "r²SCAN relaxation in a fixed cell (24 atoms, 64 k-points, spin-polarised, cell with vacuum, 4 steps): 3.2 min on 4 vCPUs (Intel Xeon Platinum 8488C).", "r²SCAN relaxation in a fixed cell, 2 runs (spin-polarised, cell with vacuum): 3.2 min (36 atoms, 64 k-points, 4 steps) and 5.8 min (72 atoms, 20 k-points, 5 steps) on 16 vCPUs (AMD EPYC).", "r²SCAN single point, 2 runs (spin-polarised): 6.4 min (12 atoms, 1,089 k-points) and 7.2 min (24 atoms, 121 k-points, cell with vacuum) on 4 vCPUs (Intel Xeon Platinum 8259CL).", "r²SCAN single point, 2 runs (spin-polarised, cell with vacuum): 4.0 min (36 atoms, 121 k-points) and 6.6 min (72 atoms, 42 k-points) on 16 vCPUs (AMD EPYC).", "r²SCAN relaxation in a fixed cell, 2 runs (40 k-points, spin-polarised, cell with vacuum, 4 steps): 2.2 min (36 atoms) and 3.2 min (48 atoms) on 16 vCPUs (AMD EPYC).", "r²SCAN single point, 3 runs (spin-polarised): from 7 s (36 atoms, 77 k-points, cell with vacuum) to 12 s (24 atoms, 672 k-points) on one H100 GPU, summing to 28 s.", "r²SCAN single point, 3 runs (spin-polarised): from 99 s (12 atoms, 1,309 k-points) to 9.0 min (24 atoms, 693 k-points) on 16 vCPUs (AMD EPYC), summing to 13 min.", "Together these used 13 vCPU-hours and 28 s of an H100.", "These runs were for 5 cuts of its faces together."]}}